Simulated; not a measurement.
{"formula": "Y4Co7Si6", "space_group": "Im-3m", "property": "optical response and colour of a metal", "method": {"name": "r²SCAN", "program": "dft", "known_error": "In our tests on 21 metals, its reflectance near 633 nm missed the measured one by 4 percentage points in the median, but by 19 to 28 in copper, TiN and AuAl₂, and in an earlier test by 38 in VN."}, "notes": ["The spectrum is that of independent particles, without local fields or spin–orbit coupling. The free electrons' damping isn't calculated, but taken as 0.1 eV. The transitions between bands are smeared by 0.1 eV, and their lifetimes, which would smooth peaks and dips, are left out.", "A reflectance is a flat surface's at normal incidence, and the colour is that of its mirror reflection in daylight. They and ε are means over polarisations. The film is free-standing and has that mean ε, and the sunlight is AM1.5G. The sphere is far smaller than the wavelength, and a value for a range is a mean over photon energy.", "These are the figures of the magnetic order that is given, and can change much with that order. The plasma energy and colour can be far off if the moments are false.", "The lowest plasmon is taken as the first energy at which ε₁ rises through zero with an ε₂ under 2, or under 5 if that zero is sharp. The strongest peak of energy loss can lie far higher. Over 8 eV ε₁ often grazes zero, so the plasmon can be many eV wide, and another zero could have counted. Its energy hasn't been tested against measurement.", "The remaining notes are on the crystal's structure and ground state.", "r²SCAN puts the magnetic metals Cr, Fe and Co too low in energy beside many of their compounds, so one that has been made can seem unstable, most of all where that element is among its competing phases.", "r²SCAN can give a metal moments that are too large, or that the real one lacks, and can choose the wrong order."], "structure": {"cell": {"a": 8.004}, "sites": [["Y", "8c", 0.25, 0.25, 0.25], ["Co", "2a", 0, 0, 0], ["Co", "12d", 0.25, 0, 0.5], ["Si", "12e", 0.3443, 0, 0]], "relaxed_in": "r²SCAN", "starting_structure": "a guess, made by putting other elements into a known structure and scaling its cell"}, "values": {"unscreened_plasma_energy_of_free_electrons_eV": 2.34, "lowest_plasmon_eV": 17.27, "interband_onset_eV": null, "reflectance_percent": {"450 nm": 44, "550 nm": 54, "633 nm": 59, "650 nm": 58}, "permittivity_at_633_nm": {"ε1": -0.84, "ε2": 26}, "interband_ε2": {"0.5 eV": 36, "0.75 eV": 30, "1 eV": 24, "1.25 eV": 21, "1.5 eV": 27, "2 eV": 25, "3 eV": 11, "5 eV": 8.0}, "plasmonic_quality_−ε1/ε2_at_633_nm": 0.03, "colour_CIELAB": {"L*": 79, "a*": -1, "b*": 10, "C*": 10}, "sunlight_absorbed_by_an_opaque_piece_percent": 47, "daylight_through_a_10_nm_film_percent": 23, "absorption_of_a_small_sphere_in_water_um2_per_um3": {"400 to 700 nm": 17, "700 to 1350 nm": 4.3}, "mean_interband_ε2_from_800_to_2500_nm": 26}, "ground_state": {"method": "r²SCAN", "program": "dft", "energy_above_hull_meV_per_atom": 136, "magnetic_order": "ferromagnetic"}, "notes_on_the_results": {"notes": ["The mean ε₁ first rises through zero at 0.59 eV, but with an ε₂ of 33 that is too damped to count as a plasmon. The lowest zero that is sharp, or has little loss, is the plasmon at 17.27 eV.", "Up to 8 eV, the mean ε₂ of the transitions between bands has local peaks of 28 at 1.7 eV and 9.6 at 5.4 eV. It is already over 1 at 0.3 eV, the lowest energy that is looked at, so no onset is given. A clear window, in which it stays under 1 just above the plasmon, is looked for only where the plasmon lies under 5 eV.", "The absorption of a small sphere of it in water has no strong, clear peak between 0.5 and 5 eV, but rises to 46 μm² per μm³ by 5 eV. The sphere's plasmon needs ε₁ near −3.5 and a small ε₂."]}, "run_times": {"this_property": ["r²SCAN single point with independent-particle optics (17 atoms, 8×8×8 k-mesh, 228 bands, k·p interpolation between the k-points, spin-polarised): 2.2 min on 16 vCPUs (Intel Xeon)."]}}